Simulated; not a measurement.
{"series": "NH₃ splitting across Si–C in amorphous films", "what_changes": "the film", "about": "These values are gathered from the members' own records, and the series may have further members that aren't given here. A pair of members is compared in the methods that have both. The methods disagree on it if two put it in opposite orders, each by more than any stated margin, and it's otherwise too close to tell if one is within that margin. Signs are counted likewise. A percentage is null where the mean size is within the margin. Agreement between methods doesn't show that they're right.", "quantities": [{"quantity": "the lowest top over the free gas, in eV", "methods_and_checks": ["Plane-wave PAW DFT in VASP 6.6.1, at Γ, in periodic amorphous cells with no surface, which a learned potential quenched or annealed and DFT relaxed. The learned potential PET-MAD searched the bonds, and r²SCAN+rVV10 repeated a few. The other methods are single points at its structures. A molecule H–Y splits across a bond M–X, to give M–Y and X–H. It reacts, with no second one to help it, and energies have no zero-point term. A top is a path's highest saddle, and its barrier counts from the lowest minimum found before it, inside the film. A lowest value is among the few bonds that DFT repeated, and a typical one is a mean over about three near the potential's median. Energies over the free gas include the strain of making room in a cell of fixed volume, which a surface would spare, and which can outweigh the bonds' own energies in a dense film or for a large molecule. At a metal, Y usually ends among several cations, of which M is only one and needn't be the nearest, so a film's different bonds can give much the same products. In a silicate X may have no second Si, so that the reaction there cuts no bridge between two Si. These reactions missed our thin check against measurements: the lowest energies of reaction were about 1.1 eV (530%) too low, the measured ones lay between our lowest and typical ones, and one of three orders was wrong. In small molecules all four functionals put such tops about 0.2 eV (15%) under CCSD(T)'s, so their agreement doesn't bound the error. A typical value is also unsure by about 0.2 eV (11 to 27%), from the choice of bonds. In films with a metal, a harder search moved values by up to 0.4 eV (about half their size), and a large molecule's typical ones by far more."], "members": [{"member": "amorphous SiBCN with 8% H", "note": "M and X stay bonded.", "r²SCAN+rVV10": -0.46, "r²SCAN": -0.2, "rev-vdW-DF2": -0.31, "PBE0-D3(BJ)": -0.5}, {"member": "amorphous SiOCN with 11% H", "r²SCAN+rVV10": 0.21, "r²SCAN": 0.47, "rev-vdW-DF2": 0.5, "PBE0-D3(BJ)": 0.14}, {"member": "amorphous silicon oxycarbide with 9% C and no H", "r²SCAN+rVV10": 0.21, "r²SCAN": 0.45, "rev-vdW-DF2": 0.44, "PBE0-D3(BJ)": 0.19}, {"member": "hydrogenated amorphous silicon carbide (SiC:H) with 42% H", "note": "Of the 5 bonds studied, the molecule falls apart with no barrier once it's put there at 1. The lowest start with no barrier lies about 0.8 eV over the free gas, in r²SCAN+rVV10."}, {"member": "hydrogenated amorphous silicon carbonitride (SiCN:H) with 21% H", "r²SCAN+rVV10": 0.27, "r²SCAN": 0.55, "rev-vdW-DF2": 0.42, "PBE0-D3(BJ)": 0.19}, {"member": "hydrogenated amorphous silicon carbonitride (SiCN:H) with 39% H", "r²SCAN+rVV10": 0.5, "r²SCAN": 0.75, "rev-vdW-DF2": 0.69, "PBE0-D3(BJ)": 0.47}, {"member": "organosilicate glass (SiCOH) with CH₂ as a quarter of its bridges", "r²SCAN+rVV10": 1.55, "r²SCAN": 1.77, "rev-vdW-DF2": 1.51, "PBE0-D3(BJ)": 1.54}], "agreement": {"margin": 0.1, "all methods": {"on_each_member's_sign": {"agree": 6, "disagree": 0}, "on_each_pair's_order": {"agree": 12, "disagree": 0, "too_close_to_tell": 3}}, "r²SCAN against r²SCAN+rVV10": {"on_each_member's_sign": {"agree": 6, "disagree": 0}, "on_each_pair's_order": {"agree": 12, "disagree": 0, "too_close_to_tell": 3}, "mean_difference": 0.252, "mean_absolute_difference_as_percent_of_the_mean_size": 47.2, "mean_absolute_difference_in_changes_between_members_as_percent_of_their_mean_size": 3.4}, "rev-vdW-DF2 against r²SCAN+rVV10": {"on_each_member's_sign": {"agree": 6, "disagree": 0}, "on_each_pair's_order": {"agree": 12, "disagree": 0, "too_close_to_tell": 3}, "mean_difference": 0.162, "mean_absolute_difference_as_percent_of_the_mean_size": 32.8, "mean_absolute_difference_in_changes_between_members_as_percent_of_their_mean_size": 17.6}, "PBE0-D3(BJ) against r²SCAN+rVV10": {"on_each_member's_sign": {"agree": 6, "disagree": 0}, "on_each_pair's_order": {"agree": 12, "disagree": 0, "too_close_to_tell": 3}, "mean_difference": -0.0417, "mean_absolute_difference_as_percent_of_the_mean_size": 7.8, "mean_absolute_difference_in_changes_between_members_as_percent_of_their_mean_size": 4.6}}}, {"quantity": "the barrier at the bond with the lowest top, in eV", "methods_and_checks": ["Plane-wave PAW DFT in VASP 6.6.1, at Γ, in periodic amorphous cells with no surface, which a learned potential quenched or annealed and DFT relaxed. The learned potential PET-MAD searched the bonds, and r²SCAN+rVV10 repeated a few. The other methods are single points at its structures. A molecule H–Y splits across a bond M–X, to give M–Y and X–H. It reacts, with no second one to help it, and energies have no zero-point term. A top is a path's highest saddle, and its barrier counts from the lowest minimum found before it, inside the film. A lowest value is among the few bonds that DFT repeated, and a typical one is a mean over about three near the potential's median. Energies over the free gas include the strain of making room in a cell of fixed volume, which a surface would spare, and which can outweigh the bonds' own energies in a dense film or for a large molecule. At a metal, Y usually ends among several cations, of which M is only one and needn't be the nearest, so a film's different bonds can give much the same products. In a silicate X may have no second Si, so that the reaction there cuts no bridge between two Si. These reactions missed our thin check against measurements: the lowest energies of reaction were about 1.1 eV (530%) too low, the measured ones lay between our lowest and typical ones, and one of three orders was wrong. In small molecules all four functionals put such tops about 0.2 eV (15%) under CCSD(T)'s, so their agreement doesn't bound the error. A typical value is also unsure by about 0.2 eV (11 to 27%), from the choice of bonds. In films with a metal, a harder search moved values by up to 0.4 eV (about half their size), and a large molecule's typical ones by far more."], "members": [{"member": "amorphous SiBCN with 8% H", "note": "M and X stay bonded.", "r²SCAN+rVV10": 1.42, "r²SCAN": 1.41, "rev-vdW-DF2": 1.39, "PBE0-D3(BJ)": 1.43}, {"member": "amorphous SiOCN with 11% H", "r²SCAN+rVV10": 0.6, "r²SCAN": 0.58, "rev-vdW-DF2": 0.78, "PBE0-D3(BJ)": 0.55}, {"member": "amorphous silicon oxycarbide with 9% C and no H", "r²SCAN+rVV10": 0.97, "r²SCAN": 0.96, "rev-vdW-DF2": 1.11, "PBE0-D3(BJ)": 0.93}, {"member": "hydrogenated amorphous silicon carbide (SiC:H) with 42% H", "note": "Of the 5 bonds studied, the molecule falls apart with no barrier once it's put there at 1."}, {"member": "hydrogenated amorphous silicon carbonitride (SiCN:H) with 21% H", "r²SCAN+rVV10": 0.68, "r²SCAN": 0.7, "rev-vdW-DF2": 0.75, "PBE0-D3(BJ)": 0.62}, {"member": "hydrogenated amorphous silicon carbonitride (SiCN:H) with 39% H", "r²SCAN+rVV10": 0.88, "r²SCAN": 0.89, "rev-vdW-DF2": 1.0, "PBE0-D3(BJ)": 0.83}, {"member": "organosilicate glass (SiCOH) with CH₂ as a quarter of its bridges", "r²SCAN+rVV10": 0.75, "r²SCAN": 0.75, "rev-vdW-DF2": 0.73, "PBE0-D3(BJ)": 0.74}], "agreement": {"margin": 0.1, "all methods": {"on_each_member's_sign": {"agree": 6, "disagree": 0}, "on_each_pair's_order": {"agree": 10, "disagree": 0, "too_close_to_tell": 5}}, "r²SCAN against r²SCAN+rVV10": {"on_each_member's_sign": {"agree": 6, "disagree": 0}, "on_each_pair's_order": {"agree": 12, "disagree": 0, "too_close_to_tell": 3}, "mean_difference": -0.00167, "mean_absolute_difference_as_percent_of_the_mean_size": 1.3, "mean_absolute_difference_in_changes_between_members_as_percent_of_their_mean_size": 5.3}, "rev-vdW-DF2 against r²SCAN+rVV10": {"on_each_member's_sign": {"agree": 6, "disagree": 0}, "on_each_pair's_order": {"agree": 11, "disagree": 0, "too_close_to_tell": 4}, "mean_difference": 0.0767, "mean_absolute_difference_as_percent_of_the_mean_size": 10.6, "mean_absolute_difference_in_changes_between_members_as_percent_of_their_mean_size": 31.0}, "PBE0-D3(BJ) against r²SCAN+rVV10": {"on_each_member's_sign": {"agree": 6, "disagree": 0}, "on_each_pair's_order": {"agree": 11, "disagree": 0, "too_close_to_tell": 4}, "mean_difference": -0.0333, "mean_absolute_difference_as_percent_of_the_mean_size": 4.2, "mean_absolute_difference_in_changes_between_members_as_percent_of_their_mean_size": 9.4}}}, {"quantity": "the lowest energy of reaction, in eV", "methods_and_checks": ["Plane-wave PAW DFT in VASP 6.6.1, at Γ, in periodic amorphous cells with no surface, which a learned potential quenched or annealed and DFT relaxed. The learned potential PET-MAD searched the bonds, and r²SCAN+rVV10 repeated a few. The other methods are single points at its structures. A molecule H–Y splits across a bond M–X, to give M–Y and X–H. It reacts, with no second one to help it, and energies have no zero-point term. A top is a path's highest saddle, and its barrier counts from the lowest minimum found before it, inside the film. A lowest value is among the few bonds that DFT repeated, and a typical one is a mean over about three near the potential's median. Energies over the free gas include the strain of making room in a cell of fixed volume, which a surface would spare, and which can outweigh the bonds' own energies in a dense film or for a large molecule. At a metal, Y usually ends among several cations, of which M is only one and needn't be the nearest, so a film's different bonds can give much the same products. In a silicate X may have no second Si, so that the reaction there cuts no bridge between two Si. These reactions missed our thin check against measurements: the lowest energies of reaction were about 1.1 eV (530%) too low, the measured ones lay between our lowest and typical ones, and one of three orders was wrong. In small molecules all four functionals put such tops about 0.2 eV (15%) under CCSD(T)'s, so their agreement doesn't bound the error. A typical value is also unsure by about 0.2 eV (11 to 27%), from the choice of bonds. In films with a metal, a harder search moved values by up to 0.4 eV (about half their size), and a large molecule's typical ones by far more."], "members": [{"member": "amorphous SiBCN with 8% H", "note": "M and X stay bonded.", "r²SCAN+rVV10": -2.55, "r²SCAN": -2.28, "rev-vdW-DF2": -2.43, "PBE0-D3(BJ)": -2.65}, {"member": "amorphous SiOCN with 11% H", "r²SCAN+rVV10": -2.58, "r²SCAN": -2.35, "rev-vdW-DF2": -2.05, "PBE0-D3(BJ)": -2.72}, {"member": "amorphous silicon oxycarbide with 9% C and no H", "r²SCAN+rVV10": -2.02, "r²SCAN": -1.82, "rev-vdW-DF2": -1.63, "PBE0-D3(BJ)": -2.03}, {"member": "hydrogenated amorphous silicon carbide (SiC:H) with 42% H", "r²SCAN+rVV10": -1.15, "r²SCAN": -0.91, "rev-vdW-DF2": -0.97, "PBE0-D3(BJ)": -1.1}, {"member": "hydrogenated amorphous silicon carbonitride (SiCN:H) with 21% H", "r²SCAN+rVV10": -1.09, "r²SCAN": -0.8, "rev-vdW-DF2": -0.93, "PBE0-D3(BJ)": -1.18}, {"member": "hydrogenated amorphous silicon carbonitride (SiCN:H) with 39% H", "r²SCAN+rVV10": -1.58, "r²SCAN": -1.38, "rev-vdW-DF2": -1.44, "PBE0-D3(BJ)": -1.52}, {"member": "organosilicate glass (SiCOH) with CH₂ as a quarter of its bridges", "r²SCAN+rVV10": -0.66, "r²SCAN": -0.46, "rev-vdW-DF2": -0.58, "PBE0-D3(BJ)": -0.67}], "agreement": {"margin": 0.1, "all methods": {"on_each_member's_sign": {"agree": 7, "disagree": 0}, "on_each_pair's_order": {"agree": 19, "disagree": 0, "too_close_to_tell": 2}}, "r²SCAN against r²SCAN+rVV10": {"on_each_member's_sign": {"agree": 7, "disagree": 0}, "on_each_pair's_order": {"agree": 19, "disagree": 0, "too_close_to_tell": 2}, "mean_difference": 0.233, "mean_absolute_difference_as_percent_of_the_mean_size": 14.0, "mean_absolute_difference_in_changes_between_members_as_percent_of_their_mean_size": 4.7}, "rev-vdW-DF2 against r²SCAN+rVV10": {"on_each_member's_sign": {"agree": 7, "disagree": 0}, "on_each_pair's_order": {"agree": 19, "disagree": 0, "too_close_to_tell": 2}, "mean_difference": 0.229, "mean_absolute_difference_as_percent_of_the_mean_size": 13.8, "mean_absolute_difference_in_changes_between_members_as_percent_of_their_mean_size": 20.2}, "PBE0-D3(BJ) against r²SCAN+rVV10": {"on_each_member's_sign": {"agree": 7, "disagree": 0}, "on_each_pair's_order": {"agree": 19, "disagree": 0, "too_close_to_tell": 2}, "mean_difference": -0.0343, "mean_absolute_difference_as_percent_of_the_mean_size": 4.0, "mean_absolute_difference_in_changes_between_members_as_percent_of_their_mean_size": 10.3}}}, {"quantity": "a typical top over the free gas, in eV", "methods_and_checks": ["Plane-wave PAW DFT in VASP 6.6.1, at Γ, in periodic amorphous cells with no surface, which a learned potential quenched or annealed and DFT relaxed. The learned potential PET-MAD searched the bonds, and r²SCAN+rVV10 repeated a few. The other methods are single points at its structures. A molecule H–Y splits across a bond M–X, to give M–Y and X–H. It reacts, with no second one to help it, and energies have no zero-point term. A top is a path's highest saddle, and its barrier counts from the lowest minimum found before it, inside the film. A lowest value is among the few bonds that DFT repeated, and a typical one is a mean over about three near the potential's median. Energies over the free gas include the strain of making room in a cell of fixed volume, which a surface would spare, and which can outweigh the bonds' own energies in a dense film or for a large molecule. At a metal, Y usually ends among several cations, of which M is only one and needn't be the nearest, so a film's different bonds can give much the same products. In a silicate X may have no second Si, so that the reaction there cuts no bridge between two Si. These reactions missed our thin check against measurements: the lowest energies of reaction were about 1.1 eV (530%) too low, the measured ones lay between our lowest and typical ones, and one of three orders was wrong. In small molecules all four functionals put such tops about 0.2 eV (15%) under CCSD(T)'s, so their agreement doesn't bound the error. A typical value is also unsure by about 0.2 eV (11 to 27%), from the choice of bonds. In films with a metal, a harder search moved values by up to 0.4 eV (about half their size), and a large molecule's typical ones by far more."], "members": [{"member": "amorphous SiBCN with 8% H", "note": "It's over 3 bonds. The potential found a path of this reaction's own at only 5 of 24 random bonds. M and X stay bonded at 1 of them. A doubt at one of them: The path's stretches weren't all joined by saddles' own descents, so it may have a further hump. ", "r²SCAN+rVV10": 5.02, "r²SCAN": 5.31, "rev-vdW-DF2": 4.87, "PBE0-D3(BJ)": 4.91}, {"member": "amorphous SiOCN with 11% H", "note": "It's over 3 bonds.", "r²SCAN+rVV10": 2.18, "r²SCAN": 2.46, "rev-vdW-DF2": 2.16, "PBE0-D3(BJ)": 2.23}, {"member": "amorphous silicon oxycarbide with 9% C and no H", "note": "It's over 3 bonds.", "r²SCAN+rVV10": 3.22, "r²SCAN": 3.5, "rev-vdW-DF2": 3.3, "PBE0-D3(BJ)": 3.18}, {"member": "hydrogenated amorphous silicon carbide (SiC:H) with 42% H", "note": "It's over 3 bonds.", "r²SCAN+rVV10": 3.65, "r²SCAN": 3.93, "rev-vdW-DF2": 3.6, "PBE0-D3(BJ)": 3.65}, {"member": "hydrogenated amorphous silicon carbonitride (SiCN:H) with 21% H", "note": "It's over 3 bonds. The potential found a path of this reaction's own at only 11 of 24 random bonds. A doubt at one of them: The path's stretches weren't all joined by saddles' own descents, so it may have a further hump.", "r²SCAN+rVV10": 1.96, "r²SCAN": 2.23, "rev-vdW-DF2": 2.07, "PBE0-D3(BJ)": 1.82}, {"member": "hydrogenated amorphous silicon carbonitride (SiCN:H) with 39% H", "note": "It's over 3 bonds.", "r²SCAN+rVV10": 2.92, "r²SCAN": 3.18, "rev-vdW-DF2": 2.91, "PBE0-D3(BJ)": 2.91}, {"member": "organosilicate glass (SiCOH) with CH₂ as a quarter of its bridges", "note": "It's over 3 bonds.", "r²SCAN+rVV10": 2.24, "r²SCAN": 2.45, "rev-vdW-DF2": 2.2, "PBE0-D3(BJ)": 2.31}], "agreement": {"margin": 0.1, "all methods": {"on_each_member's_sign": {"agree": 7, "disagree": 0}, "on_each_pair's_order": {"agree": 19, "disagree": 0, "too_close_to_tell": 2}}, "r²SCAN against r²SCAN+rVV10": {"on_each_member's_sign": {"agree": 7, "disagree": 0}, "on_each_pair's_order": {"agree": 20, "disagree": 0, "too_close_to_tell": 1}, "mean_difference": 0.267, "mean_absolute_difference_as_percent_of_the_mean_size": 8.8, "mean_absolute_difference_in_changes_between_members_as_percent_of_their_mean_size": 2.2}, "rev-vdW-DF2 against r²SCAN+rVV10": {"on_each_member's_sign": {"agree": 7, "disagree": 0}, "on_each_pair's_order": {"agree": 19, "disagree": 0, "too_close_to_tell": 2}, "mean_difference": -0.0114, "mean_absolute_difference_as_percent_of_the_mean_size": 2.2, "mean_absolute_difference_in_changes_between_members_as_percent_of_their_mean_size": 8.2}, "PBE0-D3(BJ) against r²SCAN+rVV10": {"on_each_member's_sign": {"agree": 7, "disagree": 0}, "on_each_pair's_order": {"agree": 20, "disagree": 0, "too_close_to_tell": 1}, "mean_difference": -0.0257, "mean_absolute_difference_as_percent_of_the_mean_size": 2.0, "mean_absolute_difference_in_changes_between_members_as_percent_of_their_mean_size": 7.6}}}, {"quantity": "a typical barrier, in eV", "methods_and_checks": ["Plane-wave PAW DFT in VASP 6.6.1, at Γ, in periodic amorphous cells with no surface, which a learned potential quenched or annealed and DFT relaxed. The learned potential PET-MAD searched the bonds, and r²SCAN+rVV10 repeated a few. The other methods are single points at its structures. A molecule H–Y splits across a bond M–X, to give M–Y and X–H. It reacts, with no second one to help it, and energies have no zero-point term. A top is a path's highest saddle, and its barrier counts from the lowest minimum found before it, inside the film. A lowest value is among the few bonds that DFT repeated, and a typical one is a mean over about three near the potential's median. Energies over the free gas include the strain of making room in a cell of fixed volume, which a surface would spare, and which can outweigh the bonds' own energies in a dense film or for a large molecule. At a metal, Y usually ends among several cations, of which M is only one and needn't be the nearest, so a film's different bonds can give much the same products. In a silicate X may have no second Si, so that the reaction there cuts no bridge between two Si. These reactions missed our thin check against measurements: the lowest energies of reaction were about 1.1 eV (530%) too low, the measured ones lay between our lowest and typical ones, and one of three orders was wrong. In small molecules all four functionals put such tops about 0.2 eV (15%) under CCSD(T)'s, so their agreement doesn't bound the error. A typical value is also unsure by about 0.2 eV (11 to 27%), from the choice of bonds. In films with a metal, a harder search moved values by up to 0.4 eV (about half their size), and a large molecule's typical ones by far more."], "members": [{"member": "amorphous SiBCN with 8% H", "note": "It's over 3 bonds. The potential found a path of this reaction's own at only 5 of 24 random bonds. M and X stay bonded at 1 of them. A doubt at one of them: The path's stretches weren't all joined by saddles' own descents, so it may have a further hump. ", "r²SCAN+rVV10": 2.8, "r²SCAN": 2.8, "rev-vdW-DF2": 2.71, "PBE0-D3(BJ)": 2.78}, {"member": "amorphous SiOCN with 11% H", "note": "It's over 3 bonds.", "r²SCAN+rVV10": 2.61, "r²SCAN": 2.64, "rev-vdW-DF2": 2.5, "PBE0-D3(BJ)": 2.63}, {"member": "amorphous silicon oxycarbide with 9% C and no H", "note": "It's over 3 bonds.", "r²SCAN+rVV10": 2.61, "r²SCAN": 2.6, "rev-vdW-DF2": 2.62, "PBE0-D3(BJ)": 2.57}, {"member": "hydrogenated amorphous silicon carbide (SiC:H) with 42% H", "note": "It's over 3 bonds.", "r²SCAN+rVV10": 3.42, "r²SCAN": 3.45, "rev-vdW-DF2": 3.28, "PBE0-D3(BJ)": 3.46}, {"member": "hydrogenated amorphous silicon carbonitride (SiCN:H) with 21% H", "note": "It's over 3 bonds. The potential found a path of this reaction's own at only 11 of 24 random bonds. A doubt at one of them: The path's stretches weren't all joined by saddles' own descents, so it may have a further hump.", "r²SCAN+rVV10": 1.79, "r²SCAN": 1.8, "rev-vdW-DF2": 1.86, "PBE0-D3(BJ)": 1.71}, {"member": "hydrogenated amorphous silicon carbonitride (SiCN:H) with 39% H", "note": "It's over 3 bonds.", "r²SCAN+rVV10": 3.13, "r²SCAN": 3.16, "rev-vdW-DF2": 3.09, "PBE0-D3(BJ)": 3.13}, {"member": "organosilicate glass (SiCOH) with CH₂ as a quarter of its bridges", "note": "It's over 3 bonds.", "r²SCAN+rVV10": 2.64, "r²SCAN": 2.66, "rev-vdW-DF2": 2.56, "PBE0-D3(BJ)": 2.7}], "agreement": {"margin": 0.1, "all methods": {"on_each_member's_sign": {"agree": 7, "disagree": 0}, "on_each_pair's_order": {"agree": 16, "disagree": 0, "too_close_to_tell": 5}}, "r²SCAN against r²SCAN+rVV10": {"on_each_member's_sign": {"agree": 7, "disagree": 0}, "on_each_pair's_order": {"agree": 18, "disagree": 0, "too_close_to_tell": 3}, "mean_difference": 0.0157, "mean_absolute_difference_as_percent_of_the_mean_size": 0.7, "mean_absolute_difference_in_changes_between_members_as_percent_of_their_mean_size": 3.3}, "rev-vdW-DF2 against r²SCAN+rVV10": {"on_each_member's_sign": {"agree": 7, "disagree": 0}, "on_each_pair's_order": {"agree": 17, "disagree": 0, "too_close_to_tell": 4}, "mean_difference": -0.0543, "mean_absolute_difference_as_percent_of_the_mean_size": 2.8, "mean_absolute_difference_in_changes_between_members_as_percent_of_their_mean_size": 15.0}, "PBE0-D3(BJ) against r²SCAN+rVV10": {"on_each_member's_sign": {"agree": 7, "disagree": 0}, "on_each_pair's_order": {"agree": 17, "disagree": 0, "too_close_to_tell": 4}, "mean_difference": -0.00286, "mean_absolute_difference_as_percent_of_the_mean_size": 1.4, "mean_absolute_difference_in_changes_between_members_as_percent_of_their_mean_size": 10.1}}}, {"quantity": "a typical energy of reaction, in eV", "methods_and_checks": ["Plane-wave PAW DFT in VASP 6.6.1, at Γ, in periodic amorphous cells with no surface, which a learned potential quenched or annealed and DFT relaxed. The learned potential PET-MAD searched the bonds, and r²SCAN+rVV10 repeated a few. The other methods are single points at its structures. A molecule H–Y splits across a bond M–X, to give M–Y and X–H. It reacts, with no second one to help it, and energies have no zero-point term. A top is a path's highest saddle, and its barrier counts from the lowest minimum found before it, inside the film. A lowest value is among the few bonds that DFT repeated, and a typical one is a mean over about three near the potential's median. Energies over the free gas include the strain of making room in a cell of fixed volume, which a surface would spare, and which can outweigh the bonds' own energies in a dense film or for a large molecule. At a metal, Y usually ends among several cations, of which M is only one and needn't be the nearest, so a film's different bonds can give much the same products. In a silicate X may have no second Si, so that the reaction there cuts no bridge between two Si. These reactions missed our thin check against measurements: the lowest energies of reaction were about 1.1 eV (530%) too low, the measured ones lay between our lowest and typical ones, and one of three orders was wrong. In small molecules all four functionals put such tops about 0.2 eV (15%) under CCSD(T)'s, so their agreement doesn't bound the error. A typical value is also unsure by about 0.2 eV (11 to 27%), from the choice of bonds. In films with a metal, a harder search moved values by up to 0.4 eV (about half their size), and a large molecule's typical ones by far more."], "members": [{"member": "amorphous SiBCN with 8% H", "note": "It's over 3 bonds. The potential found a path of this reaction's own at only 5 of 24 random bonds. M and X stay bonded at 1 of them.", "r²SCAN+rVV10": 3.11, "r²SCAN": 3.39, "rev-vdW-DF2": 3.13, "PBE0-D3(BJ)": 2.99}, {"member": "amorphous SiOCN with 11% H", "note": "It's over 3 bonds.", "r²SCAN+rVV10": 0.57, "r²SCAN": 0.85, "rev-vdW-DF2": 0.66, "PBE0-D3(BJ)": 0.6}, {"member": "amorphous silicon oxycarbide with 9% C and no H", "note": "It's over 3 bonds.", "r²SCAN+rVV10": 0.94, "r²SCAN": 1.2, "rev-vdW-DF2": 1.05, "PBE0-D3(BJ)": 0.93}, {"member": "hydrogenated amorphous silicon carbide (SiC:H) with 42% H", "note": "It's over 3 bonds.", "r²SCAN+rVV10": 1.8, "r²SCAN": 2.07, "rev-vdW-DF2": 1.85, "PBE0-D3(BJ)": 1.8}, {"member": "hydrogenated amorphous silicon carbonitride (SiCN:H) with 21% H", "note": "It's over 3 bonds. The potential found a path of this reaction's own at only 11 of 24 random bonds.", "r²SCAN+rVV10": 0.43, "r²SCAN": 0.69, "rev-vdW-DF2": 0.65, "PBE0-D3(BJ)": 0.26}, {"member": "hydrogenated amorphous silicon carbonitride (SiCN:H) with 39% H", "note": "It's over 3 bonds.", "r²SCAN+rVV10": 1.49, "r²SCAN": 1.73, "rev-vdW-DF2": 1.53, "PBE0-D3(BJ)": 1.46}, {"member": "organosilicate glass (SiCOH) with CH₂ as a quarter of its bridges", "note": "It's over 3 bonds.", "r²SCAN+rVV10": 0.2, "r²SCAN": 0.41, "rev-vdW-DF2": 0.29, "PBE0-D3(BJ)": 0.26}], "agreement": {"margin": 0.1, "all methods": {"on_each_member's_sign": {"agree": 7, "disagree": 0}, "on_each_pair's_order": {"agree": 19, "disagree": 0, "too_close_to_tell": 2}}, "r²SCAN against r²SCAN+rVV10": {"on_each_member's_sign": {"agree": 7, "disagree": 0}, "on_each_pair's_order": {"agree": 21, "disagree": 0}, "mean_difference": 0.257, "mean_absolute_difference_as_percent_of_the_mean_size": 21.1, "mean_absolute_difference_in_changes_between_members_as_percent_of_their_mean_size": 2.4}, "rev-vdW-DF2 against r²SCAN+rVV10": {"on_each_member's_sign": {"agree": 7, "disagree": 0}, "on_each_pair's_order": {"agree": 20, "disagree": 0, "too_close_to_tell": 1}, "mean_difference": 0.0886, "mean_absolute_difference_as_percent_of_the_mean_size": 7.3, "mean_absolute_difference_in_changes_between_members_as_percent_of_their_mean_size": 6.3}, "PBE0-D3(BJ) against r²SCAN+rVV10": {"on_each_member's_sign": {"agree": 7, "disagree": 0}, "on_each_pair's_order": {"agree": 20, "disagree": 0, "too_close_to_tell": 1}, "mean_difference": -0.0343, "mean_absolute_difference_as_percent_of_the_mean_size": 4.9, "mean_absolute_difference_in_changes_between_members_as_percent_of_their_mean_size": 8.2}}}]}